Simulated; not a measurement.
{"formula": "La6CoIrIn2", "space_group": "I4/mmm", "property": "relaxed structure and formation energy", "method": {"name": "r²SCAN", "program": "dft", "known_error": "On alloys and other crystals with few anions or none in our tests, it missed measured formation enthalpies by 0.05 eV per atom and volumes by 1.5% on average. Its competing phases and elements may have used any of our builds. Put on one zero, their energies agreed within 0.13 meV per atom in nine of ten, but about one magnetic run in fifty ended in another state."}, "notes": ["A learned potential took the relaxation's first steps, and DFT finished it. No distortion of lower symmetry was looked for, except any that an order of spins or orbitals brings, so the crystal may be unstable against one.", "The values with spin–orbit coupling rest on a further run, with no atom moved. All the others leave it out.", "The hull is built from a list of measured and predicted phases of these elements, in the same method. Most of those were relaxed by a learned potential and then loosely by DFT, which in a few left the potential's cell as it was.", "In our tests the cohesive energies of 22 transition metals missed by 0.4 eV per atom on average, and a compound carries its elements' errors in proportion.", "The states at the Fermi level are averaged over about 0.1 eV.", "A label such as La1 counts that element's sites, in the structure's order.", "Our list of phases has no other structure of this formula, so none was compared.", "r²SCAN puts the magnetic metals Cr, Fe and Co too low in energy beside many of their compounds, so one that has been made can seem unstable, most of all where that element is among its competing phases. In our tests, the formation energies of CoSb, Co₂P, Zr₂Co, HfCo₂, FeGe, FeSi and Cr₃Si lay about 0.1 to 0.2 eV per atom above measured ones, but those of Pt's alloys with Cr or Fe (CrPt₃, FePt, FePt₃ and Fe₃Pt) lay about as far below."], "structure": {"cell": {"a": 7.552, "c": 11.318}, "sites": [["La", "4e", 0, 0, 0.2551], ["La", "8h", 0.2381, 0.2381, 0], ["Co", "2a", 0, 0, 0], ["Ir", "2b", 0, 0, 0.5], ["In", "4d", 0, 0.5, 0.25]], "relaxed_in": "r²SCAN", "before_relaxation": {"source": "a calculated one from the Alexandria database", "space_group": "I4/mmm", "cell": {"a": 7.658, "c": 11.146}, "sites": [["La", "4e", 0, 0, 0.2503], ["La", "8h", 0.2416, 0.2416, 0], ["Co", "2a", 0, 0, 0], ["Ir", "2b", 0, 0, 0.5], ["In", "4d", 0, 0.5, 0.25]]}}, "values": {"formation_energy_eV_per_atom": -0.421, "energy_above_hull_meV_per_atom": 106, "cohesive_energy_eV_per_atom": 4.44, "band_gap_eV": 0.0, "states_at_fermi_level_per_eV_per_atom": 0.97, "unenhanced_sommerfeld_coefficient_mJ_per_K2_per_mol_of_atoms": 2.29, "density_g_per_cm3": 6.76, "volume_Å3_per_atom": 32.28, "magnetic_order": "none", "formation_energy_with_spin_orbit_eV_per_atom": -0.415, "band_gap_with_spin_orbit_eV": 0.0, "states_at_fermi_level_with_spin_orbit_per_eV_per_atom": 1.0, "dimensions_of_bonding": 3, "is_polar": false, "nearest_neighbours_Å": {"La–Co": 2.54, "La–Ir": 2.77, "La–In": 3.78}, "neighbours": {"La1": "1 Ir at 2.77 Å, 1 Co at 2.89 Å (Ir–La–Co 180°), 4 In at 3.78 Å and 8 La (4 at 3.85 and 4 at 3.94 Å)", "La2": "1 Co at 2.54 Å, 1 Ir at 2.80 Å (Co–La–Ir 180°), 8 La at 3.60 to 3.96 Å and 4 In at 3.89 Å", "Co": "6 La (4 at 2.54 and 2 at 2.89 Å) [octahedron, uneven bonds]", "Ir": "6 La (2 at 2.77 and 4 at 2.80 Å) [octahedron]", "In": "12 La (4 at 3.78 and 8 at 3.89 Å) [cuboctahedron]"}, "lowest_mixture_of_other_formulas": [{"formula": "La8IrIn3", "space_group": "P6_3mc", "share_of_atoms": 0.8, "formation_energy_eV_per_atom": -0.574, "structure_is_by_analogy": true}, {"formula": "La2Ir", "space_group": "Pnma", "share_of_atoms": 0.1, "formation_energy_eV_per_atom": -0.685, "structure_is_from": "Alexandria"}, {"formula": "Co", "share_of_atoms": 0.1}], "energy_above_that_mixture_meV_per_atom": 106}, "notes_on_the_results": {"notes": ["The formation energy is relative to double hcp La, ferromagnetic fcc Co (lower in r²SCAN than its usual form), fcc Ir and tetragonal In.", "No lower state came from starting with parallel or opposed spins. The first, coarse run had moments, which died in the relaxation."]}, "run_times": {"relaxation_and_ground_state": ["The learned potential PET-OMat, first guess at the structure, which DFT may not use (10 atoms): 8 s on 4 vCPUs (Intel Xeon).", "r²SCAN single point, 14 runs (10 atoms): from 13 s (5×5×5 k-mesh, light settings) to 70 s (5×5×5 k-mesh, spin-polarised, light settings) on 4 vCPUs (Intel Xeon), summing to 8.4 min.", "r²SCAN single point, 3 runs (20 atoms, 64 k-points, spin-polarised, light settings): 20 to 53 s each on 16 vCPUs, summing to 1.8 min.", "r²SCAN relaxation, 3 runs (10 atoms): from 26 s (7×7×7 k-mesh, 5 steps) to 45 s (5×5×5 k-mesh, spin-polarised, 7 steps) on 16 vCPUs (Intel Xeon), summing to 1.9 min.", "r²SCAN single point with band energies (10 atoms, 144 k-points, bands at 66 k-points): 20 s on 16 vCPUs (Intel Xeon).", "r²SCAN single point with density of states (10 atoms, 75 k-points, 600-point k-mesh for the density of states): 46 s on 4 vCPUs (Intel Xeon).", "r²SCAN+SOC single point with density of states (10 atoms, 75 k-points, 600-point k-mesh for the density of states): 51 s on 16 vCPUs (Intel Xeon).", "Together these used 1.9 vCPU-hours."]}}